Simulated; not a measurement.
{"formula": "Mn4InGeC2", "space_group": "P-6m2", "property": "plasma frequency and Fermi velocity", "method": {"name": "r²SCAN", "program": "The DFT code and BoltzTraP2 26.3.1", "known_error": "In our tests on 28 metals, its plasma frequencies missed the measured ones by 13% in the median and were mostly too high, most of all in the magnets Fe and FeSn, at 1.7 and 2.6 times the measured."}, "notes": ["BoltzTraP2 interpolated the bands from 288 irreducible k-points. The sums over the Fermi surface are at 300 K, without spin–orbit coupling. The plasma frequency is Drude's, unscreened. All electrons are taken to have one mean free path λ, which isn't calculated. Correlations that make electrons heavier are left out.", "These are the figures of the magnetic order that is given, and can change much with that order.", "The remaining notes are on the crystal's structure and ground state.", "r²SCAN can give a metal moments that are too large, or that the real one lacks, and can choose the wrong order."], "caution": "The crystal's structure or ground state is in some doubt; see the notes after the results.", "values": {"plasma_frequency_eV": 2.32, "rms_fermi_velocity_1e5_m_per_s": 3.04, "resistivity_times_mean_free_path_1e-16_ohm_m2": 28.7, "lowest_plasma_frequency_eV": 1.33, "highest_plasma_frequency_eV": 2.69, "resistivity_times_mean_free_path_along_best_axis_1e-16_ohm_m2": 21.8, "resistivity_times_mean_free_path_along_worst_axis_1e-16_ohm_m2": 80.3}, "structure": {"cell": {"a": 3.014, "c": 12.339}, "sites": [["Mn", "2g", 0, 0, 0.3497], ["Mn", "2h", "1/3", "2/3", 0.1853], ["In", "1a", 0, 0, 0], ["Ge", "1d", "1/3", "2/3", 0.5], ["C", "2i", "2/3", "1/3", 0.2619]], "relaxed_in": "r²SCAN", "starting_structure": "a calculated one from the Open Quantum Materials Database"}, "ground_state": {"method": "r²SCAN", "program": "dft", "energy_above_hull_meV_per_atom": 64, "magnetic_order": "antiferromagnetic", "kind_of_order_is_decided_in_this_method": false}, "notes_on_the_results": {"notes": ["The plasma frequency is 2.69 eV in the ab plane and 1.33 along c, with a root mean square of 2.32. On their own k-mesh, these sums have 0.27 states per eV and atom at the Fermi level.", "The resistivity times λ is 21.8 × 10⁻¹⁶ Ω m² in the ab plane and 80.3 along c, with a harmonic mean of 28.7.", "The remaining notes are on the crystal's structure and ground state.", "The magnetic order is undecided, since the lowest states are too close to rank with confidence."]}, "run_times": {"this_property": ["r²SCAN single point with band energies, 3 runs (8 atoms, 1,024 k-points, spin-polarised): from 19 s (bands at 100 k-points) to 26 s (bands at 288 k-points) on 16 vCPUs (AMD EPYC), summing to 70 s.", "BoltzTraP2, band interpolation and Boltzmann transport, 2 runs (8 atoms, 8 bands): 4 s (100 irreducible k-points) and 4 s (288 irreducible k-points) on 4 vCPUs (AMD EPYC).", "Together these used 19 vCPU-minutes."]}}